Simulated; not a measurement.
{"property": "formation energy and charge levels of a defect in a 2D semiconductor or insulator", "host": "monolayer GaS (GaSe type)", "formula": "GaS", "defect": "the atoms of N₂ on a site of S", "symbol": "N₂_S", "series": ["Groups on a site of S, in monolayer GaS, with what is put in changing", "Monolayers with N₂ on the site of an anion, with the host changing"], "method": "Plane-wave PAW DFT in our DFT code, on a free-standing monolayer that repeats only in its plane, with no symmetry and no vibrations. r²SCAN+rVV10 made 123 rough relaxations in a cell of 48 sites at one k-point, from different sites, remade bonds, random moves and net spins, and from the lowest neutral shapes among 120 relaxations in a learned potential. The search had no starts from the learned potential PET-MAD. In 3,051 other cases its starts gave a neutral form over 0.1 eV (4% of a typical gap) below the other first starts' in 1.0%, and such a form of another defect in 2.4%. That test covered only neutral states. r²SCAN+rVV10 relaxed the lowest few at each charge in the main cell of 144 sites at Γ, and HSE06, which has no dispersion here, relaxed the lowest few of those, and each charge's shape at the next. r²SCAN+rVV10 also tried HSE06's lowest. rev-vdW-DF2 relaxed only r²SCAN+rVV10's lowest, or failing that HSE06's. Each of these three functionals has its own lattice, which is held. Forces were brought under 0.025 eV/Å. The charges from −2 to +2 were tried. The screened hybrid is a single point on HSE06's structure. It is r²SCAN with a share of exact exchange that follows the sheet's calculated screening, from 15% at short range to 100% at long range. Spin–orbit coupling is only in the values that name it, which are single points with any moment along the normal. Each listed charge's lowest state in the main cell was tested by our DFT code's search for lower electronic states. A charged cell is corrected to a lone defect by our own form of the dielectric-slab correction (after Komsa and others, Phys. Rev. X 4, 031044), with r²SCAN+rVV10's static polarisabilities and the far atoms' potentials.", "lab_check_and_known_error": "This kind missed its lab check for levels, sites and ionisation energies, and passed it for the type of doping. The levels were measured by tunnelling in Mo and W dichalcogenides on substrates, while these sheets are free, and are themselves uncertain by 0.1 to 0.35 eV. With spin–orbit shifts added, HSE06's one-electron levels missed 21 measured depths by 0.30 eV on average (14% of the gap, against a mark of 10%), mostly by being shallower, and ordered 87% of clearly different pairs rightly. Its charge transition levels missed 12 by 0.29 eV (15%), the screened hybrid's by 0.27 (14%), and both ordered only 55% rightly. HSE06 had the measured type of doping in 24 of 26 cases, and the site, shape or spin in 10 of 14, some of them measured on thicker crystals, and two hosts' ionisation energies missed by 3% on average. Before doubtful measurements were set aside those were 25 of 29, 10 of 15 and, for three hosts, 6%. No formation energy was checked against a measurement. In r²SCAN+rVV10, and mostly in Mo and W dichalcogenides, a cell about twice as large moved formation energies and levels by 0.02 eV on average (under 1% of the mean energy or gap), though a shallow carrier's can move by 0.2. In that functional VASP repeated 49 formation energies to 0.02 eV on average (0.7% of their mean size), and 99 levels to under 0.01 eV (0.3% of the gap). In 59 cases from across this kind, a search with three times the starts found an HSE06 state that was over 0.1 eV lower (4% of a typical gap) at 10 of 195 charges, by up to 0.85 eV, though at none in a Mo or W dichalcogenide.", "definitions": "A defect counts as named while its guests stay near their sites and no other atom leaves its own by most of a bond. Other defects of the same atoms, such as swaps, weren't searched in full. Charge transition levels are thermodynamic, between the lowest shapes and spins found at each charge, and include the weakly screened energy of charging a sheet in vacuum. Of the band gaps, only the screened hybrid's and G₀W₀'s have that energy too, so a level just beyond another method's edge (a negative depth) can be inside a free sheet's gap. The screened hybrid's depths can be a few tenths of an eV too large, as its gap is mostly wider than G₀W₀'s and lacks spin–orbit coupling. A substrate or a dielectric would narrow the gap, and make donors and acceptors shallower. A carrier spreads over the cell if its mean weight on the outer half of the atoms is over 60% of that on all. A charge that is only such a carrier isn't counted, and a method that doesn't hold a charge has no value for its levels. A defect that is positive at mid-gap acts as a donor, and one that is negative as an acceptor, while a neutral one may still be a deep trap. There two charges are given where a level lies within 0.1 eV, and a neutral defect's spread carrier counts as given up. The screening length is 2π times the in-plane polarisability. One-electron levels are Kohn–Sham eigenvalues above that method's valence band, aligned by the far atoms with no charge correction. They're among the ten bands on either side of the last filled one, less those that spread over the cell. Without spin or spin–orbit coupling each holds two electrons. HSE06's solid reservoirs have r²SCAN+rVV10's cells, which are scaled to its own minimum unless they hold layers, chains or molecules. In a limit that is rich in one of the host's elements, the monolayer sets the other's, and no further compound is considered. A method in which the monolayer is unstable against its elements has no such limits. Heights count from the bent sheet, and nearest atoms are in Å from the defect's middle, with z along the normal. Moments are Hirshfeld's. A small v is a vacancy.", "notes": ["In HSE06 and r²SCAN+rVV10 neutral N₂_S is metastable, since the same atoms are lower as another defect, which is described at the end. No barrier between them was calculated, and no other neutral value is of that form.", "N₂_S(0) is counted, in r²SCAN+rVV10 and the runs that start from it, with another shape. There: One N lies 0.29 Å from the sheet's middle plane, in a hollow, with 3 Ga at 1.86, 1.89 and 1.94 Å. One N lies 0.61 Å inwards from a site of S, with 3 Ga at 1.80, 1.92 and 1.94 Å. Of the host's atoms, these have drawn together: Ga–Ga from 3.58 to 2.79 Å. Of the host's atoms, these have drawn apart: Ga–Ga from 2.44 to 3.20 Å and Ga–Ga from 2.44 to 3.53 Å. The sheet bends by 0.2 Å across the cell.", "In HSE06 the level to the charge +2 lies well inside the valence band, and isn't listed."], "host_values": {"lattice_constants_Å": {"HSE06": [3.598], "r²SCAN+rVV10": [3.577], "rev-vdW-DF2": [3.61]}, "bonds_in_HSE06_Å": {"Ga–S": [2.33], "Ga–Ga": [2.46]}, "band_gap_eV": {"HSE06": 3.24, "screened hybrid": 4.29, "r²SCAN+rVV10": 2.81, "rev-vdW-DF2": 2.43, "r²SCAN+rVV10 with spin–orbit coupling": 2.8, "G₀W₀ from r²SCAN, on HSE06's structure": 4.25}, "valence_band_from_the_vacuum_eV": {"HSE06": -6.78, "screened hybrid": -7.34, "r²SCAN+rVV10": -6.49, "rev-vdW-DF2": -6.45, "r²SCAN+rVV10 with spin–orbit coupling": -6.49}, "static_screening_length_in_r²SCAN+rVV10_Å": 32.8, "carriers_trapped_by_the_perfect_sheet": {"about": "In the same cells and methods, the sheet with no defect was searched for a pair of holes or of electrons that traps itself, from joined atoms and broken bonds, and in HSE06 for a single carrier, from a few distortions. A positive depth means that they are lower trapped than in the band, and a negative one that the state is metastable. No barrier to trapping was calculated, and none of this was checked against a measurement.", "states": [{"carriers": "two electrons", "structure_in_HSE06": "Of the host's atoms, these have drawn together: Ga–Ga from 4.36 to 2.71 Å. Of the host's atoms, these have drawn apart: Ga–S from 2.33 to 3.26 Å and Ga–S from 2.33 to 3.27 Å.", "transition": "(0/-2)", "below_the_conduction_band_eV": {"HSE06": -0.64, "screened hybrid": -0.13, "r²SCAN+rVV10": -0.77}}, {"carriers": "a hole", "structure_in_HSE06": "No bond is made or broken. The largest moment is 0.12 μB, on Ga.", "transition": "(+1/0)", "above_the_valence_band_eV": {"HSE06": -0.27, "screened hybrid": 0.25}}, {"carriers": "two holes", "structure_in_HSE06": "Of the host's atoms, these have drawn apart: Ga–Ga from 2.46 to 4.32 Å.", "transition": "(+2/0)", "above_the_valence_band_eV": {"HSE06": -0.43, "screened hybrid": 0.01, "r²SCAN+rVV10": -0.83}}]}, "formation_energy_eV_per_formula_unit": {"HSE06": -1.55, "r²SCAN+rVV10": -1.46, "rev-vdW-DF2": -1.28}}, "formation_energy_when_neutral_eV": {"caution": "Some of these results are doubtful; see the notes after them.", "from N₂ gas and α-S": {"HSE06": 3.95, "r²SCAN+rVV10": 3.54, "rev-vdW-DF2": 3.58}, "on the two limits": "They are lower bounds, since a guest's own compounds with the host's elements may form first, which can raise them by several eV.", "Ga-rich, with N from N₂ gas": {"HSE06": 2.4, "r²SCAN+rVV10": 2.08, "rev-vdW-DF2": 2.3}, "S-rich, with N from N₂ gas": {"HSE06": 3.95, "r²SCAN+rVV10": 3.54, "rev-vdW-DF2": 3.58}, "notes_on_the_results": {"caution": ["At the charge 0, r²SCAN+rVV10 has another shape or spin than HSE06, and rev-vdW-DF2 starts from that. In that shape the group has parted. At the charge 0 the same atoms were 0.9 eV lower as another defect, in HSE06, which isn't counted."]}}, "charge_with_the_Fermi_level_at_mid_gap": {"HSE06": "0", "screened hybrid": "0", "r²SCAN+rVV10": "0", "rev-vdW-DF2": "0"}, "charges_stable_within_the_gap": {"HSE06": [1, 0, -1, -2], "screened hybrid": [1, 0, -1, -2]}, "charge_transition_levels": [{"transition": "(+1/0)", "caution": "Some of these results are doubtful; see the notes after them.", "from_the_vacuum_eV": {"HSE06": -5.72, "screened hybrid": -5.76, "r²SCAN+rVV10": -5.83, "rev-vdW-DF2": -5.71, "r²SCAN+rVV10 with spin–orbit coupling": -5.83}, "above_the_valence_band_eV": {"HSE06": 1.05, "screened hybrid": 1.57, "r²SCAN+rVV10": 0.66, "rev-vdW-DF2": 0.74, "r²SCAN+rVV10 with spin–orbit coupling": 0.66}, "below_the_conduction_band_eV": {"HSE06": 2.18, "screened hybrid": 2.72, "r²SCAN+rVV10": 2.15, "rev-vdW-DF2": 1.69, "r²SCAN+rVV10 with spin–orbit coupling": 2.14}, "notes_on_the_results": {"caution": ["At the charge 0, r²SCAN+rVV10 has another shape or spin than HSE06, and rev-vdW-DF2 starts from that. In that shape the group has parted. At the charge +1 the same atoms were 0.4 eV lower as another defect, in HSE06, which isn't counted. At the charge 0 the same atoms were 0.9 eV lower as another defect, in HSE06, which isn't counted."]}}, {"transition": "(0/-1)", "caution": "Some of these results are doubtful; see the notes after them.", "from_the_vacuum_eV": {"HSE06": -4.52, "screened hybrid": -4.76, "r²SCAN+rVV10": -4.73, "rev-vdW-DF2": -4.76, "r²SCAN+rVV10 with spin–orbit coupling": -4.73}, "above_the_valence_band_eV": {"HSE06": 2.26, "screened hybrid": 2.57, "r²SCAN+rVV10": 1.77, "rev-vdW-DF2": 1.69, "r²SCAN+rVV10 with spin–orbit coupling": 1.76}, "below_the_conduction_band_eV": {"HSE06": 0.98, "screened hybrid": 1.72, "r²SCAN+rVV10": 1.04, "rev-vdW-DF2": 0.74, "r²SCAN+rVV10 with spin–orbit coupling": 1.04}, "notes_on_the_results": {"caution": ["In HSE06 at the charge -1 the group has parted, so this level includes breaking its bond. At the charge 0, r²SCAN+rVV10 has another shape or spin than HSE06, and rev-vdW-DF2 starts from that. In that shape the group has parted. At the charge 0 the same atoms were 0.9 eV lower as another defect, in HSE06, which isn't counted."]}}, {"transition": "(-1/-2)", "from_the_vacuum_eV": {"HSE06": -4.33, "screened hybrid": -4.3, "r²SCAN+rVV10": -4.29, "rev-vdW-DF2": -4.49, "r²SCAN+rVV10 with spin–orbit coupling": -4.29}, "above_the_valence_band_eV": {"HSE06": 2.44, "screened hybrid": 3.04, "r²SCAN+rVV10": 2.2, "rev-vdW-DF2": 1.96, "r²SCAN+rVV10 with spin–orbit coupling": 2.2}, "below_the_conduction_band_eV": {"HSE06": 0.79, "screened hybrid": 1.26, "r²SCAN+rVV10": 0.6, "rev-vdW-DF2": 0.47, "r²SCAN+rVV10 with spin–orbit coupling": 0.6}}], "agreement_of_the_methods": "HSE06, r²SCAN+rVV10 and rev-vdW-DF2 agree on the sign of the formation energy from the elements, and span 0.41 eV, or 10% of the largest. HSE06, screened hybrid, r²SCAN+rVV10 and rev-vdW-DF2 agree on its charge at mid-gap. From the vacuum, the 4 functionals' (+1/0) levels span 0.12 eV, or 4% of HSE06's gap. From the vacuum, the 4 functionals' (0/-1) levels span 0.24 eV, or 7% of HSE06's gap. From the vacuum, the 4 functionals' (-1/-2) levels span 0.20 eV, or 6% of HSE06's gap.", "states": [{"charge": 1, "method": "HSE06", "net_spin_μB": 1, "structure": "One N lies 0.57 Å inwards and 0.51 Å sideways from a site of S, with 1 N at 1.16 Å and 2 Ga at 2.19 Å. From it, that site's other neighbours are 1 Ga at 3.09 Å. One N lies 0.40 Å inwards and 0.64 Å sideways from a site of S, with 1 N at 1.16 Å and 1 Ga at 2.02 Å.", "largest_moments_μB": ["N 0.49", "N 0.21", "Ga 0.07", "Ga 0.07"], "Bader_charges_e": ["N -0.41", "N -0.31"], "one_electron_levels_in_the_gap_eV": {"HSE06": ["2.27: up, empty, 63% on N, 26% on Ga, 11% on S", "2.99: up, empty, 61% on Ga, 36% on S", "2.22: down, empty, 53% on N, 30% on Ga, 17% on S", "2.49: down, empty, 59% on N, 29% on Ga, 13% on S", "3.01: down, empty, 61% on Ga, 37% on S"], "r²SCAN+rVV10 with spin–orbit coupling": ["0.06: filled", "1.40: empty", "1.49: empty", "1.64: empty", "2.57 (×2): empty"]}, "charge_correction_eV": 0.79, "nearest_atoms": ["N 0.50 -0.28 1.72", "N -0.50 0.28 1.90", "Ga -2.14 1.24 1.19", "Ga 2.15 1.03 1.15", "Ga 0.19 -2.37 1.15", "S -3.67 0.00 2.34", "S -1.83 3.18 2.34", "S 3.75 -0.08 2.34", "S 1.95 -3.21 2.34", "S 1.82 3.01 2.30", "S -1.69 -3.07 2.30", "Ga -1.83 1.06 -1.26", "Ga 0.09 -2.17 -1.29", "Ga 1.93 1.02 -1.29"], "next_states_found": [{"higher_by_eV": {"HSE06": 1.08}, "net_spin_μB": 1, "structure": "One N lies 0.34 Å from the sheet's middle plane, in a hollow, with 3 Ga at 1.87, 1.91 and 1.95 Å. One N lies 0.63 Å inwards and 0.05 Å sideways from a site of S, with 3 Ga at 1.82, 1.89 and 1.94 Å. Of the host's atoms, these have drawn apart: Ga–Ga from 2.46 to 3.18 Å and Ga–Ga from 2.46 to 3.61 Å. The sheet bends by 0.3 Å across the cell."}, {"higher_by_eV": {"HSE06": 1.62}, "net_spin_μB": 1, "structure": "One N lies 1.94 Å inwards and 0.65 Å sideways from a site of S, with 1 N at 1.47 Å and 3 Ga at 1.94, 2.01 and 2.16 Å. From it, that site's other neighbours are 1 Ga at 2.83 Å. One N lies 2.07 Å inwards and 0.95 Å sideways from a site of S, with 1 N at 1.47 Å and 2 Ga at 1.88 and 1.92 Å. Around a taken site of S, Ga–Ga has closed from 3.60 to 3.11 Å. Of the host's atoms, these have drawn apart: Ga–Ga from 2.46 to 3.25 Å and Ga–Ga from 2.46 to 3.33 Å. The sheet bends by 0.3 Å across the cell."}]}, {"charge": 0, "method": "HSE06", "net_spin_μB": 0, "structure": "One N lies 0.66 Å inwards and 0.49 Å sideways from a site of S, with 1 N at 1.22 Å and 2 Ga at 2.02 Å. From it, that site's other neighbours are 1 Ga at 2.96 Å. One N lies 0.68 Å inwards and 0.82 Å sideways from a site of S, with 1 N at 1.22 Å and 1 Ga at 1.90 Å.", "Bader_charges_e": ["N -0.62", "N -0.55"], "one_electron_levels_in_the_gap_eV": {"HSE06": ["0.67: filled, 55% on N, 26% on Ga, 18% on S", "2.93: empty, 51% on N, 32% on Ga, 18% on S"], "r²SCAN+rVV10 with spin–orbit coupling": ["0.06 (×2): filled", "0.18 (×2): filled", "2.46 (×2): empty", "2.72 (×2): empty"]}, "nearest_atoms": ["N 0.60 -0.12 1.65", "N -0.60 0.12 1.63", "Ga -1.85 1.48 1.22", "Ga 0.43 -2.08 1.20", "Ga 2.09 1.18 1.25", "S -3.50 0.29 2.34", "S -1.47 -2.89 2.32", "Ga -1.68 1.30 -1.24", "Ga -3.26 -1.78 1.27", "S 3.86 0.14 2.32", "S 2.16 -3.05 2.37", "Ga 0.25 -1.97 -1.24", "Ga 2.04 1.23 -1.21", "S 1.96 3.25 2.32", "S -1.64 3.45 2.37"], "next_states_found": [{"higher_by_eV": {"HSE06": 0.06}, "net_spin_μB": 0, "structure": "One N lies 0.31 Å from the sheet's middle plane, in a hollow, with 3 Ga at 1.86, 1.89 and 1.94 Å. One N lies 0.61 Å inwards from a site of S, with 3 Ga at 1.80, 1.92 and 1.94 Å. Of the host's atoms, these have drawn together: Ga–Ga from 3.60 to 2.79 Å. Of the host's atoms, these have drawn apart: Ga–Ga from 2.46 to 3.21 Å and Ga–Ga from 2.46 to 3.61 Å. The sheet bends by 0.3 Å across the cell."}, {"higher_by_eV": {"HSE06": 0.07}, "net_spin_μB": 0, "structure": "One N lies 0.37 Å from the sheet's middle plane, in a hollow, with 3 Ga at 1.87, 1.89 and 1.92 Å. One N lies 0.22 Å inwards and 0.18 Å sideways from a site of S, with 3 Ga at 1.80 and 1.90 (×2) Å. Around a taken site of S, Ga–Ga has closed from 3.60 to 3.03 Å and Ga–Ga has closed from 3.60 to 3.10 Å. Of the host's atoms, these have drawn together: Ga–Ga from 3.60 to 2.79 Å. Of the host's atoms, these have drawn apart: Ga–Ga from 2.46 to 3.25 Å and Ga–Ga from 2.46 to 3.68 Å. The sheet bends by 0.3 Å across the cell."}]}, {"charge": -1, "method": "HSE06", "net_spin_μB": 1, "structure": "One N lies in the sheet's middle plane, bridging two atoms, with 2 Ga at 1.84 and 1.86 Å. One N lies 0.28 Å inwards and 0.07 Å sideways from a site of S, with 3 Ga at 1.88 (×2) and 1.90 Å. Around a taken site of S, Ga–Ga has closed from 3.60 to 3.06 Å and Ga–Ga has closed from 3.60 to 3.08 Å. Of the host's atoms, these have drawn apart: Ga–Ga from 2.46 to 3.45 Å.", "largest_moments_μB": ["N 0.74", "N 0.11"], "Bader_charges_e": ["N -1.22", "N -1.53"], "one_electron_levels_in_the_gap_eV": {"HSE06": ["0.06: up, filled, 62% on S, 36% on Ga", "0.19: up, filled, 56% on S, 37% on Ga, 7% on N", "0.43: up, filled, 39% on S, 32% on Ga, 29% on N", "0.24: down, filled, 52% on S, 37% on Ga, 12% on N", "0.56: down, filled, 35% on N, 34% on S, 31% on Ga", "2.59: down, empty, 69% on N, 16% on S, 15% on Ga"], "r²SCAN+rVV10 with spin–orbit coupling": ["0.06 (×2): filled", "0.20: filled", "0.25: filled", "0.47: filled", "0.61: filled", "1.89: empty"]}, "charge_correction_eV": 0.78, "nearest_atoms": ["N -1.00 0.12 -0.07", "N 1.00 -0.12 1.97", "Ga -0.86 0.79 -1.78", "Ga -0.67 0.70 1.67", "Ga 2.49 0.79 1.25", "Ga 0.95 -1.87 1.21", "Ga -2.66 -2.08 -1.24", "Ga -2.66 -2.08 1.22", "S -2.81 -0.16 -2.60", "S -2.71 -0.15 2.54", "Ga 0.96 -2.11 -1.25", "S 1.07 -0.15 -2.60", "S 4.47 -0.11 2.25", "S -0.83 -3.12 2.20", "S 2.70 -3.16 2.26", "S 2.70 2.95 2.26", "S -0.83 2.96 2.32"], "next_states_found": [{"higher_by_eV": {"HSE06": 0.02}, "net_spin_μB": 1, "structure": "One N lies 0.20 Å from the sheet's middle plane, in a hollow, with 3 Ga at 1.85 (×2) and 1.98 Å. One N lies 0.54 Å inwards from a site of S, with 3 Ga at 1.87 and 1.92 (×2) Å. Of the host's atoms, these have drawn apart: Ga–Ga from 2.46 to 3.31 Å and Ga–S from 2.33 to 2.81 Å."}, {"higher_by_eV": {"HSE06": 0.14}, "net_spin_μB": 1, "structure": "One N lies 0.25 Å from the sheet's middle plane, in a hollow, with 3 Ga at 1.87 (×2) and 1.98 Å. One N lies 0.17 Å inwards and 0.14 Å sideways from a site of S, with 3 Ga at 1.86 and 1.91 (×2) Å. Around a taken site of S, Ga–Ga has closed from 3.60 to 2.97 Å, Ga–Ga has closed from 3.60 to 3.11 Å and Ga–Ga has closed from 3.60 to 3.12 Å. Of the host's atoms, these have drawn apart: Ga–Ga from 2.46 to 3.31 Å. The sheet bends by 0.2 Å across the cell."}]}, {"charge": -2, "method": "HSE06", "net_spin_μB": 0, "structure": "One Ga lies 0.43 Å inwards and 0.86 Å sideways from a site of Ga, with 1 N at 1.94 Å, 2 S at 2.40 and 2.44 Å and 2 Ga at 2.42 and 2.86 Å. From it, that site's other neighbours are 1 S at 3.26 Å. One N lies 0.18 Å from the sheet's middle plane, in a hollow, with 3 Ga at 1.83, 1.85 and 1.94 Å. One N lies 0.26 Å inwards and 0.07 Å sideways from a site of S, with 3 Ga at 1.88 (×2) and 1.90 Å. Around a taken site of S, Ga–Ga has closed from 3.60 to 2.98 Å, Ga–Ga has closed from 3.60 to 3.05 Å and Ga–Ga has closed from 3.60 to 3.16 Å. Those two sites are 5.45 Å apart. Of the host's atoms, these have drawn apart: Ga–Ga from 2.46 to 3.37 Å.", "Bader_charges_e": ["Ga +1.04", "N -1.65", "N -1.56"], "one_electron_levels_in_the_gap_eV": {"HSE06": ["0.08: filled, 60% on S, 38% on Ga", "0.17: filled, 60% on S, 33% on Ga, 8% on N", "0.43: filled, 41% on S, 33% on Ga, 26% on N", "0.48: filled, 42% on S, 30% on Ga, 28% on N", "0.75: filled, 39% on N, 35% on S, 26% on Ga"], "r²SCAN+rVV10 with spin–orbit coupling": ["0.18 (×2): filled", "0.49 (×2): filled", "0.56 (×2): filled", "0.88 (×2): filled"]}, "charge_correction_eV": 3.13, "nearest_atoms": ["Ga -1.39 -0.96 -0.83", "N -0.41 0.60 -0.25", "N 1.80 0.36 1.98", "Ga -0.06 1.33 -1.89", "Ga 0.12 1.05 1.47", "Ga 3.27 1.28 1.24", "Ga 1.80 -1.39 1.24", "S -0.08 -2.55 -2.13", "S -3.67 -2.74 -2.33", "S -2.01 0.34 -2.75", "Ga -1.94 -1.66 1.43", "Ga -3.54 1.35 -1.33", "S -1.89 0.37 2.61", "Ga 1.82 -1.57 -1.24", "S 1.92 0.36 -2.64", "Ga -0.09 -4.66 -1.18", "S -0.02 3.37 2.16", "Ga -3.48 1.32 1.19", "S 5.27 0.39 2.24", "S 0.01 -2.64 2.29", "Ga -3.67 -4.70 -1.26", "S 3.54 -2.68 2.31", "S 3.51 3.44 2.24", "Ga -5.39 -1.76 -1.28"]}], "lowest_neutral_shapes_of_the_search": [{"method": "r²SCAN+rVV10, roughly, in the small cell", "above_the_lowest_eV": 0.0, "net_spin_μB": 0, "structure": "One N lies 0.28 Å from the sheet's middle plane, in a hollow, with 3 Ga at 1.86, 1.89 and 1.94 Å. One N lies 0.61 Å inwards and 0.05 Å sideways from a site of S, with 3 Ga at 1.81 and 1.94 (×2) Å. Of the host's atoms, these have drawn together: Ga–Ga from 3.58 to 2.80 Å. Of the host's atoms, these have drawn apart: Ga–Ga from 2.44 to 3.19 Å and Ga–Ga from 2.44 to 3.51 Å. The sheet bends by 0.2 Å across the cell."}, {"method": "r²SCAN+rVV10, roughly, in the small cell", "above_the_lowest_eV": 0.0, "net_spin_μB": 0, "structure": "One N lies 0.34 Å from the sheet's middle plane, in a hollow, with 3 Ga at 1.87, 1.89 and 1.93 Å. One N lies 0.19 Å inwards and 0.20 Å sideways from a site of S, with 3 Ga at 1.80 and 1.90 (×2) Å. Around a taken site of S, Ga–Ga has closed from 3.58 to 3.01 Å and Ga–Ga has closed from 3.58 to 3.10 Å. Of the host's atoms, these have drawn together: Ga–Ga from 3.58 to 2.79 Å. Of the host's atoms, these have drawn apart: Ga–Ga from 2.44 to 3.24 Å and Ga–Ga from 2.44 to 3.60 Å. The sheet bends by 0.2 Å across the cell."}, {"method": "r²SCAN+rVV10, roughly, in the small cell", "above_the_lowest_eV": 0.1, "net_spin_μB": 0, "structure": "One N lies 0.69 Å inwards and 0.51 Å sideways from a site of S, with 1 N at 1.23 Å and 2 Ga at 2.01 Å. From it, that site's other neighbours are 1 Ga at 2.95 Å. One N lies 0.73 Å inwards and 0.81 Å sideways from a site of S, with 1 N at 1.23 Å and 1 Ga at 1.89 Å."}, {"method": "r²SCAN+rVV10, roughly, in the small cell", "above_the_lowest_eV": 0.23, "net_spin_μB": 0, "structure": "One N lies 2.01 Å inwards and 1.34 Å sideways from a site of S, with 1 N at 1.57 Å and 2 Ga at 1.85 and 1.87 Å. From it, that site's other neighbours are 2 Ga at 2.61 and 3.04 Å. One N lies 0.90 Å inwards and 0.20 Å sideways from a site of S, with 1 N at 1.57 Å and 3 Ga at 1.98 (×2) and 2.01 Å. Of the host's atoms, these have drawn apart: Ga–Ga from 2.44 to 3.37 Å."}], "the_same_neutral_atoms_as_another_defect": {"lower_by_eV": {"HSE06": 0.95, "r²SCAN+rVV10": 0.65}, "method": "HSE06", "net_spin_μB": 0, "structure": "One N lies 2.91 Å beyond the sheet's outer plane of atoms, with 1 N at 1.09 Å. One N lies 3.99 Å beyond the sheet's outer plane of atoms, with 1 N at 1.09 Å. A site of S is empty, and around it Ga–Ga is 3.09 Å, against 3.60 Å in the perfect sheet. No covalent bond's length joins the N₂ to the sheet."}, "run_times": ["r²SCAN+rVV10 single point in our DFT code (48 atoms): 14 s on 4 vCPUs (AMD EPYC).", "r²SCAN+rVV10 rough relaxations of the search, up to eight in turn, in our DFT code, 20 runs (49 atoms): 226 to 1,478 s each on 4 vCPUs (AMD EPYC 9755).", "relaxations with a learned potential, and not DFT (49 atoms): 5 s on one shared H100.", "r²SCAN+rVV10 single point in our DFT code, 7 runs (144 to 145 atoms): 40 to 253 s each on 16 vCPUs (AMD EPYC, AMD EPYC 9755).", "r²SCAN+rVV10 relaxation in our DFT code, 12 runs (145 atoms): 164 to 620 s each on 16 vCPUs (AMD EPYC 9755, Intel Xeon 6975P-C).", "HSE06 single point in our DFT code (144 atoms): 17 s on one H200.", "HSE06 relaxation in our DFT code, 20 runs (145 atoms): 15 to 59 s each on one H100.", "r²SCAN+rVV10 search for a lower electronic state in our DFT code, 7 runs (145 atoms): 366 to 547 s each on 16 vCPUs (AMD EPYC 9755).", "HSE06 search for a lower electronic state in our DFT code, 8 runs (145 atoms): 47 to 62 s each on one H100.", "screened hybrid single point in our DFT code (144 atoms): 36 s on one H200.", "screened hybrid single point with a search for a lower electronic state in our DFT code, 5 runs (145 atoms): 51 to 148 s each on one H100.", "rev-vdW-DF2 single point in our DFT code (144 atoms): 67 s on 16 vCPUs (AMD EPYC).", "rev-vdW-DF2 relaxation with a search for a lower electronic state in our DFT code, 5 runs (145 atoms): 206 to 734 s each on 16 vCPUs (AMD EPYC 9755, Intel Xeon Platinum 8488C).", "r²SCAN+rVV10 spin–orbit single point in our DFT code (144 atoms): 14 s on one H200.", "r²SCAN+rVV10 spin–orbit single point with a search for a lower electronic state in our DFT code, 5 runs (145 atoms): 14 to 40 s each on one H100."]}